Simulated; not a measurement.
{"series": "Knocking atoms off a rearranged form of amorphous SiO₂ with OH, then modified (added HCl: 1 in the cell, or 0.7 per nm²), along the normal", "what_changes": "the kicked atoms", "about": "These values are gathered from the members' own records, and the series may have further members that aren't given here. A pair of members is compared in the methods that have both. The methods disagree on it if two put it in opposite orders, each by more than any stated margin, and it's otherwise too close to tell if one is within that margin. Signs are counted likewise. A percentage is null where the mean size is within the margin. Agreement between methods doesn't show that they're right.", "quantities": [{"quantity": "the least kick that takes it off, in eV", "methods_and_checks": ["Molecular dynamics in r²SCAN in VASP, on few k-points, with each threshold found to within 3%. Where surfaces are compared, each has one site, chosen for its few bonds to the host, and beside a foreign atom if any is. It needn't be the easiest site. A group's atoms all get the same velocity, and the threshold for a recoil of just one of them could be quite different. A sample was searched again in other functionals. Three thresholds in r²SCAN were checked against electron-beam damage. A threshold's largest part is the energy to free an atom, which was checked by 24 elements' cohesive energies, without zero-point or spin–orbit terms. In r²SCAN those are a mean of 0.36 eV (6%) off, and the differences between elements 0.51 eV (25%), of which 94% have the right sign. The three thresholds meet the marks that were set beforehand, and those differences miss theirs, of 20%. Neither check has a surface of this sort, so it's unchecked."], "members": [{"member": "H from atom 101, with 1 bond to Cl", "r²SCAN": 5.93, "PBEsol": 6.25, "RPBE": 5.67}, {"member": "HCl from atom 96, with 0 bonds to the rest", "r²SCAN": 0.49}]}, {"quantity": "the frozen removal energy, in eV", "methods_and_checks": ["In VASP, on few k-points. The energy to take the kicked atoms far away with every atom frozen, theirs and the slab's, as single points on the r²SCAN structure. The slab and the free atoms are each neutral, and each the lowest that a few starting spins led to. The other methods start from r²SCAN's electronic states, and only rVV10 has long-range dispersion. Nothing relaxes, so it's more than a desorption energy. It can't be measured."], "members": [{"member": "H from atom 101, with 1 bond to Cl", "r²SCAN": 4.72, "r²SCAN+rVV10": 4.74, "PBEsol": 5.02, "RPBE": 4.57, "HSE06": 4.75}, {"member": "HCl from atom 96, with 0 bonds to the rest", "r²SCAN": 0.49, "r²SCAN+rVV10": 0.58, "PBEsol": 0.54, "RPBE": 0.29, "HSE06": 0.43}], "agreement": {"margin": 0.1, "all methods": {"on_each_member's_sign": {"agree": 2, "disagree": 0}, "on_each_pair's_order": {"agree": 1, "disagree": 0}}, "r²SCAN+rVV10 against r²SCAN": {"on_each_member's_sign": {"agree": 2, "disagree": 0}, "on_each_pair's_order": {"agree": 1, "disagree": 0}, "mean_difference": 0.055, "mean_absolute_difference_as_percent_of_the_mean_size": 2.1, "mean_absolute_difference_in_changes_between_members_as_percent_of_their_mean_size": 1.7}, "PBEsol against r²SCAN": {"on_each_member's_sign": {"agree": 2, "disagree": 0}, "on_each_pair's_order": {"agree": 1, "disagree": 0}, "mean_difference": 0.175, "mean_absolute_difference_as_percent_of_the_mean_size": 6.7, "mean_absolute_difference_in_changes_between_members_as_percent_of_their_mean_size": 5.9}, "RPBE against r²SCAN": {"on_each_member's_sign": {"agree": 2, "disagree": 0}, "on_each_pair's_order": {"agree": 1, "disagree": 0}, "mean_difference": -0.175, "mean_absolute_difference_as_percent_of_the_mean_size": 6.7, "mean_absolute_difference_in_changes_between_members_as_percent_of_their_mean_size": 1.2}, "HSE06 against r²SCAN": {"on_each_member's_sign": {"agree": 2, "disagree": 0}, "on_each_pair's_order": {"agree": 1, "disagree": 0}, "mean_difference": -0.015, "mean_absolute_difference_as_percent_of_the_mean_size": 1.7, "mean_absolute_difference_in_changes_between_members_as_percent_of_their_mean_size": 2.1}}}]}